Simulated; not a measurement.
{"formula": "RbAuBr2Cl", "space_group": "C2/m", "property": "refractive index and optical absorption", "method": {"name": "r²SCAN+rVV10 by independent particles, moved to HSE06's gap, without excitons, local fields, phonons or spin–orbit coupling", "program": "dft", "known_error": "In our tests on 54 crystals with direct gaps over 1.2 eV, it missed the refractive index measured below the gap by 3% on average, while Abbe numbers were about a quarter too high, and absorption near the edge was often only half the measured."}, "notes": ["If p, d or f levels of Au form a band edge, spin–orbit coupling mixes them, which can shrink the spread between polarisations.", "Coordinates of k are in the reciprocal axes of the conventional cell."], "caution": "Some of these results are doubtful; see the notes after them.", "values": {"refractive_index_at_long_wavelengths": 3.06, "electronic_permittivity": 10.0, "refractive_index_at_589_nm": 1.6, "refractive_index_at_589_nm_by_polarisation": {"along b": 1.2, "along c": 1.52, "perpendicular to the bc plane": 2.07}, "birefringence_at_long_wavelengths": 1.947, "birefringence_at_589_nm": 0.875, "abbe_number": null, "onset_of_direct_absorption_at_1_per_μm_eV": 0.77, "onset_above_band_gap_eV": 0.09, "onset_of_direct_absorption_at_10_per_μm_eV": 1.04, "direct_absorption_at_589_nm_per_μm": 37, "efficiency_of_an_ideal_solar_cell_0.5_μm_thick_by_direct_absorption_percent": 21.2}, "structure": {"cell": {"a": 12.599, "b": 7.309, "c": 7.975, "beta": 122.92}, "sites": [["Rb", "4i", 0.2449, 0, 0.7624], ["Au", "2a", 0, 0, 0], ["Au", "2d", 0, 0.5, 0.5], ["Br", "8j", 0.029, 0.2613, 0.3059], ["Cl", "4i", 0.2169, 0, 0.1531]], "relaxed_in": "r²SCAN+rVV10", "starting_structure": "a calculated one, made by putting other elements into a structure from the Materials Project or the Crystallography Open Database and relaxing it with the learned potential PET-OMat"}, "ground_state": {"method": "r²SCAN+rVV10", "program": "dft", "energy_above_hull_meV_per_atom": 0, "magnetic_order": "none"}, "notes_on_the_results": {"notes": ["Every transition is moved up by 0.34 eV, which makes the least direct gap 0.77 eV, as in HSE06. The band gap in HSE06 is 0.69 eV, and without phonons nothing is absorbed between the two.", "The transition across r²SCAN+rVV10's least direct gap, at a point near k = (0, 0.47, 0), is allowed: its Kane energy 2|p|²/m is 3.25 eV, as a mean over polarisations.", "Some polarisation reaches 1 per μm at 0.77 eV, and at 2.12 eV all of them do, a spread of 1.34 eV. The first polarisation lies along c and the last nearly perpendicular to the bc plane, 86° apart.", "Up to 8 eV, the mean ε₂, smoothed by 0.1 eV, has peaks of 13 at 1.7 eV, 1.6 at 3.7 eV and 2.6 at 5.3 eV.", "Light of 589 nm lies above the direct gap, so the index there is the real part of a complex one, which we haven't tested and which can change fast with the wavelength. The mean index doesn't rise from 656 nm to 486, where it is 1.93 and 1.37, so it has no Abbe number.", "The mean indices, the absorption, its onsets and the efficiency are from n and k averaged over the three principal polarisations, whose permittivities are the eigenvalues of the complex tensor. The electronic permittivity is the mean of those eigenvalues in the static limit, and so needn't be the mean index squared. At 589 nm the three polarisations have indices of 1.20, 1.53 and 2.07, and coefficients 4πk/λ of 57, 53 and 1.1 per μm. The onsets that are given for single polarisations are for linear ones, which needn't be these. Where the polarisations differ much, a real film or powder can be far from their mean, depending on its grains' size and orientation. Strong transitions at lower photon energies push at least one polarisation's ε₁ near or below zero there. Local fields and those transitions' lifetimes would move and weaken that resonance, so the values at this wavelength are only rough.", "Sunlight (AM1.5G) offers 60.9 mA/cm² above the band gap of 0.69 eV, of which a film 500 nm thick on a mirror, with no reflection at its front, absorbs 56.0 by direct transitions. With only the radiative loss of a perfect absorber with that gap, a film's efficiency would be 21.2%.", "Where absorption is strong near so narrow a direct gap, a small error in that gap changes the index greatly, even at long wavelengths. So the index, the permittivity and any birefringence may be far off.", "The onsets share the error of HSE06's gap. In our one test on a compound with trivalent Cu, Ag or Au, the mixed-valent AgO, HSE06's gap was a few tenths of an eV narrower than the measured one. But that measurement is probably of its wider, direct gap, so the test may show no error. HSE06 often overstates other metals' gaps between d levels.", "The remaining notes are on the crystal's structure and ground state.", "In r²SCAN+rVV10, a gap as narrow as this crystal's is often half the real one, or less."]}, "run_times": {"this_property": ["HSE06 single point with band energies (10 atoms, 60 k-points, bands at 7 k-points): 28 s on 16 vCPUs (Intel Xeon).", "r²SCAN+rVV10 single point with independent-particle optics (10 atoms, 5×5×5 k-mesh, 104 bands, k·p interpolation between the k-points): 32 s on 16 vCPUs (Intel Xeon).", "r²SCAN+rVV10 single point with independent-particle optics (10 atoms, 5×5×5 k-mesh, 1 k-point for the optics, 14 empty bands): 12 s on 16 vCPUs (AMD EPYC).", "Together these used 19 vCPU-minutes."]}}